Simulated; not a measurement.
{"material": "ZnO, as a (0001) film at -1% biaxial strain", "series": ["Wurtzites, in a cell of 48 formula units, as a film at -1% strain: the host changes", "ZnO, in a cell of 48 formula units, as a film: the strain changes"], "method": "Plane-wave PAW DFT in our DFT code, with static nuclei, in a neutral periodic cell of 48 formula units, Zn48O48. Structures were searched with the learned potential PET-MAD, which also proposed the steps, and relaxed on r²SCAN+rVV10's forces at the k-point (¼, ¼, ¼). Values in r²SCAN, PBEsol and LDA are each relaxed again in that functional, on its own lattice, and HSE06's are single points on the r²SCAN+rVV10 structures. Energies, gaps and charges are taken on four k-points that include Γ, after a search for lower electronic states, which also tries spin in the main method, and in the others if the gap is narrow. A gap is between the last filled and the first empty level there, a defect's included. The smooth cutoff is centred at 570 eV, or 510 eV in HSE06. The film is a bulk cell with no surfaces, whose plane is held at this strain from the same composition's stress-free wurtzite phase (positive is tensile). Its height is free. The RPA (with screening to 400 eV) and G₀W₀ are single points on r²SCAN's orbitals, with the r²SCAN+rVV10 structures folded back to their small cells (8×8×5 k-points for 4 atoms). Coordinations are Hoppe's effective ones, with their weighted bond lengths. The layered structure is the wurtzite's own cell, relaxed with each column's mean buckling held at zero, so it needn't be a minimum. Two cells' levels are lined up by the mean electrostatic potential at their O atoms. There is no vibrational, surface or interface energy.", "known_errors": ["The checks against measurements give mean differences, for r²SCAN+rVV10 unless another method is named. Our marks were set beforehand. A value's is in brackets, and changes between compositions or stresses have to be within 50% of their size, with 80% going the right way.", "The lattice constant a, against AlScN and GaScN films: 0.8% off on 13 values (mark 1%); the changes are 31% off; 9 of 9 go the right way. This met our marks.", "The ratio c/a, against AlScN, AlBN, GaScN and ZnMgO films: 0.9% off on 20 values (mark 1.5%); the changes are 33% off; 12 of 12 go the right way. This met our marks.", "The HSE06 gap, against AlScN, AlBN, AlYN and ZnMgO films: 12% off on 13 values (mark 10%); the changes are 39% off; 7 of 8 go the right way. This missed our marks.", "The dopant's share past which rock salt is lower than wurtzite, against where it first appears in films: 33% off on 4 values (mark 25%). This missed our marks. It's 49% against 35 to 40% in AlScN, 37% against 58% in ZnMgO, and 19% against 30% in AlCrN.", "Other dopants weren't checked, nor the effects of vacancies or strain.", "VASP's r²SCAN+rVV10 differs by 1% on 7 energies (of 339 meV per formula unit on average).", "In undoped crystals, on 33 energies (of 350 meV per formula unit on average), the differences from the RPA are 3% for r²SCAN+rVV10, 5% for r²SCAN, 9% for PBEsol, 6% for LDA and 4% for HSE06.", "A doped cell's stress-free phases are searched twice, the second time harder. So a lower form may remain.", "Another quasi-random arrangement of the dopants changed 36 energies between phases by 5% on average, and 27 meV per formula unit at most."], "doubts": ["Some of these results are doubtful; see the notes after them."], "energy_over_the_wurtzite_phase_meV_per_formula_unit": {"layered hexagonal (held flat)": {"r²SCAN+rVV10": 313.3, "r²SCAN": 306.3, "PBEsol": 302.7, "LDA": 331.6, "HSE06": 344.3, "RPA@r²SCAN": 342.1, "methods_agree_on_the_sign": "yes"}}, "lowest_of_these": {"r²SCAN+rVV10": "wurtzite", "r²SCAN": "wurtzite", "PBEsol": "wurtzite", "LDA": "wurtzite", "HSE06": "wurtzite", "RPA@r²SCAN": "wurtzite"}, "changes": {"from": "ZnO, as a (0001) film at 0% biaxial strain", "the layered hexagonal (held flat) phase's energy over the wurtzite phase's, in meV per formula unit": {"r²SCAN+rVV10": 61.8, "r²SCAN": 57.2, "PBEsol": 55.7, "LDA": 62.8, "HSE06": 58.0, "RPA@r²SCAN": 64.0, "methods_agree_on_the_sign": "yes"}, "the wurtzite phase's gap, in eV": {"r²SCAN+rVV10": -0.01, "r²SCAN": -0.01, "PBEsol": -0.01, "LDA": -0.01, "HSE06": -0.01, "G₀W₀@r²SCAN": 0.0, "methods_agree_on_the_sign": "too close to tell"}, "the wurtzite phase's last filled and first empty levels, in eV": {"HSE06": [0.04, 0.03]}}, "phases": {"wurtzite": {"search": "PET-MAD relaxed 1 start, of which 1 kept this phase, and r²SCAN+rVV10 refined 1.", "r²SCAN+rVV10": {"a_A": 3.193, "c_A": 5.251, "c_over_a": 1.645, "mean_u": 0.3741, "least_and_most_buckling_of_a_column_A": [0.66, 0.66], "volume_per_cation_site_A3": 23.19, "by_element": {"Zn": {"coordination": 4.0, "bond_A": 1.96, "bader_charge_e": 1.29}, "O": {"coordination": 4.0, "bond_A": 1.96, "bader_charge_e": -1.29}}, "mean_stress_in_the_plane_GPa": -2.2}, "r²SCAN": {"a_A": 3.203, "c_A": 5.264}, "PBEsol": {"a_A": 3.197, "c_A": 5.266}, "LDA": {"a_A": 3.156, "c_A": 5.206}, "gap_eV": {"r²SCAN+rVV10": 1.2, "r²SCAN": 1.25, "PBEsol": 0.71, "LDA": 0.8, "HSE06": 2.56, "G₀W₀@r²SCAN": 3.09}}, "layered hexagonal (held flat)": {"r²SCAN+rVV10": {"a_A": 3.193, "c_A": 4.905, "c_over_a": 1.536, "mean_u": 0.5, "least_and_most_buckling_of_a_column_A": [0.0, 0.0], "volume_per_cation_site_A3": 21.65, "by_element": {"Zn": {"coordination": 3.1, "bond_A": 1.848, "bader_charge_e": 1.31}, "O": {"coordination": 3.1, "bond_A": 1.848, "bader_charge_e": -1.31}}, "mean_stress_in_the_plane_GPa": -26.8}, "r²SCAN": {"a_A": 3.203, "c_A": 4.968}, "PBEsol": {"a_A": 3.197, "c_A": 4.982}, "LDA": {"a_A": 3.156, "c_A": 4.89}, "gap_eV": {"r²SCAN+rVV10": 1.42, "r²SCAN": 1.44, "PBEsol": 0.94, "LDA": 1.06, "HSE06": 2.86}, "last_filled_and_first_empty_levels'_shifts_from_the_wurtzite_phase_eV": {"HSE06": [0.26, 0.56]}}}, "r²SCAN+rVV10_structure_of_the_wurtzite_phase": {"cell_A": [[9.58, 0.0, 0.0], [0.0, 11.062, 0.0], [0.0, 0.0, 10.503]], "fractional_positions": {"Zn": "0.9999 0.0000 0.0000; 0.1666 0.2500 0.0000; 0.0001 0.1667 0.2500; 0.1668 0.4167 0.2500; 0.9999 0.0000 0.5000; 0.1666 0.2500 0.5000; 0.0001 0.1667 0.7500; 0.1668 0.4167 0.7500; 0.9999 0.5000 0.0000; 0.1666 0.7500 0.0000; 0.0001 0.6667 0.2500; 0.1667 0.9167 0.2500; 0.9999 0.5000 0.5000; 0.1666 0.7500 0.5000; 0.0001 0.6667 0.7500; 0.1667 0.9167 0.7500; 0.3332 0.0000 0.0000; 0.4999 0.2500 0.0000; 0.3334 0.1667 0.2500; 0.5001 0.4167 0.2500; 0.3332 0.0000 0.5000; 0.4999 0.2500 0.5000; 0.3334 0.1667 0.7500; 0.5001 0.4167 0.7500; 0.3333 0.5000 0.0000; 0.4999 0.7500 0.0000; 0.3334 0.6667 0.2500; 0.5001 0.9167 0.2500; 0.3332 0.5000 0.5000; 0.4999 0.7500 0.5000; 0.3334 0.6667 0.7500; 0.5001 0.9167 0.7500; 0.6666 0.0000 0.0000; 0.8332 0.2500 0.0000; 0.6667 0.1667 0.2500; 0.8334 0.4167 0.2500; 0.6666 0.0000 0.5000; 0.8333 0.2500 0.5000; 0.6668 0.1667 0.7500; 0.8334 0.4167 0.7500; 0.6666 0.5000 0.0000; 0.8333 0.7500 0.0000; 0.6668 0.6667 0.2500; 0.8334 0.9167 0.2500; 0.6666 0.5000 0.5000; 0.8332 0.7500 0.5000; 0.6668 0.6667 0.7500; 0.8334 0.9167 0.7500", "O": "0.0001 0.0000 0.1871; 0.1668 0.2500 0.1871; 0.9999 0.1667 0.4370; 0.1666 0.4167 0.4371; 0.0001 0.0000 0.6871; 0.1668 0.2500 0.6871; 0.9999 0.1667 0.9371; 0.1666 0.4167 0.9371; 0.0001 0.5000 0.1871; 0.1668 0.7500 0.1871; 0.9999 0.6667 0.4371; 0.1666 0.9167 0.4371; 0.0001 0.5000 0.6871; 0.1668 0.7500 0.6871; 0.9999 0.6667 0.9371; 0.1666 0.9167 0.9371; 0.3334 0.0000 0.1871; 0.5001 0.2500 0.1871; 0.3333 0.1667 0.4371; 0.4999 0.4167 0.4371; 0.3334 0.0000 0.6871; 0.5001 0.2500 0.6871; 0.3333 0.1667 0.9371; 0.4999 0.4167 0.9371; 0.3334 0.5000 0.1871; 0.5001 0.7500 0.1871; 0.3333 0.6667 0.4371; 0.4999 0.9167 0.4371; 0.3334 0.5000 0.6871; 0.5001 0.7500 0.6871; 0.3332 0.6667 0.9371; 0.4999 0.9167 0.9371; 0.6668 0.0000 0.1871; 0.8334 0.2500 0.1871; 0.6666 0.1667 0.4371; 0.8333 0.4167 0.4371; 0.6668 0.0000 0.6871; 0.8334 0.2500 0.6871; 0.6666 0.1667 0.9371; 0.8333 0.4167 0.9371; 0.6668 0.5000 0.1871; 0.8334 0.7500 0.1871; 0.6666 0.6667 0.4371; 0.8333 0.9167 0.4371; 0.6668 0.5000 0.6871; 0.8334 0.7500 0.6871; 0.6666 0.6667 0.9371; 0.8333 0.9167 0.9371"}}, "notes_on_the_results": {"doubts": ["In G₀W₀ our DFT code warned of ill_defined."]}, "run_times": ["one phase's search with PET-MAD, and its r²SCAN+rVV10 relaxations in our DFT code (96 atoms): 60 s on 4 vCPUs (AMD EPYC).", "one phase's r²SCAN+rVV10 relaxations in our DFT code as a clamped film, with starts and steps from PET-MAD (96 atoms): 54 s on 4 vCPUs (AMD EPYC).", "one route's r²SCAN+rVV10 relaxations and elastic bands in our DFT code, with starts and steps from PET-MAD (96 atoms): 623 s on 4 vCPUs (AMD EPYC).", "r²SCAN+rVV10 single points in our DFT code, with a search for lower electronic states and Bader charges (96 atoms): 246 s on 8 vCPUs (AMD EPYC).", "the phases, bands and saddle relaxed again in r²SCAN, in our DFT code, with steps from PET-MAD (96 atoms): 742 s on 4 vCPUs (AMD EPYC).", "r²SCAN single points in our DFT code, with a search for lower electronic states (96 atoms): 60 s on 8 vCPUs (AMD EPYC).", "the phases, bands and saddle relaxed again in PBEsol, in our DFT code, with steps from PET-MAD (96 atoms): 656 s on 4 vCPUs (AMD EPYC).", "PBEsol single points in our DFT code, with a search for lower electronic states (96 atoms): 47 s on 8 vCPUs (AMD EPYC).", "the phases, bands and saddle relaxed again in LDA, in our DFT code, with steps from PET-MAD (96 atoms): 495 s on 4 vCPUs (AMD EPYC).", "LDA single points in our DFT code, with a search for lower electronic states (96 atoms): 47 s on 8 vCPUs (AMD EPYC).", "HSE06 single points in our DFT code, with a search for lower electronic states (96 atoms): 38 s on one H200.", "single point with r²SCAN, then the RPA, in our DFT code (4 atoms): 13 s on one H100.", "single point with r²SCAN, then the RPA, in our DFT code, 2 runs (4 atoms): 12 to 15 s each on one H200.", "single point with r²SCAN, then GW, in our DFT code (4 atoms): 14 s on one H200."]}